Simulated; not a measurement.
{"formula": "BaB2S6", "space_group": "Cmce", "property": "quasiparticle band gap", "method": {"name": "G₀W₀ from r²SCAN, without phonons or spin–orbit coupling, but for the values that name the coupling", "program": "dft", "known_error": "In our tests on 44 semiconductors without heavy atoms, none an oxide, G₀W₀ from r²SCAN missed the measured band gap by 0.15 eV on average, and was more often too wide."}, "notes": ["For the gap with spin–orbit coupling, each band edge is moved as the coupling moves it in r²SCAN.", "Excitons absorb light below this gap: by some tens of meV in a covalent semiconductor, by up to several tenths of an eV in an oxide, and by 1 to 4 eV where molecular ions or separate groups, such as NO₂⁻ or VO₄³⁻, hold them.", "The DFT code gives the quasiparticle levels, and our own scripts extrapolate them in plane waves and k-points and interpolate them onto a denser mesh of k-points.", "Coordinates of k are in the reciprocal axes of the conventional cell."], "values": {"band_gap_eV": 4.27, "gap_type": "indirect", "valence_top_at": "zone-boundary point k = (1, 0, 0)", "conduction_bottom_at": "Γ", "least_direct_gap_eV": 4.34, "least_direct_gap_at": "zone-boundary point k = (1, 0, 0)", "numerical_error_eV": 0.05, "quasiparticle_weight_at_valence_top": 0.78, "quasiparticle_weight_at_conduction_bottom": 0.79, "gap_between_the_same_states_in_r²SCAN_eV": 2.75, "gap_between_the_same_states_with_bare_exchange_eV": 10.0, "band_gap_with_spin_orbit_eV": 4.27, "least_direct_gap_with_spin_orbit_eV": 4.34}, "structure": {"cell": {"a": 10.687, "b": 7.316, "c": 9.906}, "sites": [["Ba", "4a", 0, 0, 0], ["B", "8d", 0.3857, 0, 0], ["S", "8f", 0, 0.091, 0.3649], ["S", "16g", 0.2115, 0.1872, 0.5855]], "relaxed_in": "r²SCAN", "starting_structure": "a guess, made by putting other elements into another crystal's structure, and relaxing or resizing it with learned potentials"}, "ground_state": {"method": "r²SCAN", "program": "dft", "energy_above_hull_meV_per_atom": 0, "band_gap_eV": 2.75, "magnetic_order": "none"}, "notes_on_the_results": {"notes": ["On 16 k-points, with the screening and the empty bands cut off at 100 eV, G₀W₀'s gap is an unconverged 4.16 eV. Extrapolating the mesh, from 8 and 16 points, changes that by 0.00 eV. Extrapolating the basis, by runs with harder PAW files and cutoffs of up to 260 eV on a coarser mesh, and by a remainder that is fitted to higher cutoffs in small cells, changes it by +0.11 eV. The numerical error is about ±0.05 eV, mostly from the basis.", "Spin–orbit coupling changes r²SCAN's gap by under 0.02 eV."]}, "run_times": {"this_property": ["G₀W₀@r²SCAN quasiparticle energies with their ground state, 3 runs (18 atoms): from 40 s (4 k-points, 931 bands, 100 eV screening cutoff) to 79 s (8 k-points, 931 bands, 100 eV screening cutoff) on 4 vCPUs (Intel Xeon), summing to 3.1 min.", "G₀W₀@r²SCAN quasiparticle energies with their ground state, 2 runs (18 atoms): 34 s (16 k-points, 931 bands, 100 eV screening cutoff) and 42 s (4 k-points, 1,916 bands, 165 eV screening cutoff) on 16 vCPUs (Intel Xeon).", "G₀W₀@r²SCAN quasiparticle energies with their ground state (18 atoms, 4 k-points, 3,738 bands, 260 eV screening cutoff): 1.8 min on 60 vCPUs (AMD EPYC).", "r²SCAN single point with band energies (18 atoms, 32 k-points, bands at 4 k-points): 14 s on 4 vCPUs (Intel Xeon).", "r²SCAN+SOC single point with band energies (18 atoms, 32 k-points, with a search for the band edges over many further k-points): 13 s on 16 vCPUs (AMD EPYC).", "Together these used 2.4 vCPU-hours."]}}